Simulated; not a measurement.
{"material": "amorphous Al₀.₆Hf₀.₄O₁.₀₃N₀.₄₄ on GaN", "family": "amorphous insulators on GaN and silicon carbide", "design": {"channel": "GaN", "host": "Al", "guest": "Hf", "share": 0.4, "nitrogen": 0.3}, "what": "one cell of amorphous Al₀.₆Hf₀.₄O₁.₀₃N₀.₄₄", "formula": "Al29Hf19N21O50", "method": "Quenched from the melt with the learned potential PET-MAD, which also gave the vibrations, and relaxed with its cell in r²SCAN (our DFT code). The gap with vibrations is from one snapshot, so its difference from the gap at rest is noisy. A gap is at Γ. It passes over one filled level for every 20 anions, and up to as many empty ones that are spread over fewer than ten atoms. The optical permittivity is from r²SCAN in VASP.", "check_against_measurements": {"summary": "Barriers for holes were compared with 18 photoemission values from three groups, mostly of simple oxides on GaN. A change of insulator within one group's values was 0.63 eV off, against 1.03 eV for predicting no change, but among the metal oxides alone it was hardly better than predicting no change. Barriers for electrons failed the same check (1.6 eV off, no better than no change), and oxynitrides, the interface's own dipole and the other properties are unchecked.", "properties": {"barrier for holes": {"bar": "missed, with an error in a change of 0.63 eV, where 0.5 was allowed and predicting no change gives 1.03", "least_change_taken_as_resolved": "0.65 eV"}}, "failed": {"barrier for electrons": "an error in a change of 1.63 eV, against a bar of 0.50 and 1.60 for predicting no change"}}, "known_limit": "Against 12 measured cases on GaN and SiC, ten of this method's conduction edges were within about 0.8 eV, as often high as low. MgO's was about 3 eV too low, and that of an oxide of Al and Ti 1.5 eV too high. So a change in the barrier for electrons between insulators was no better than predicting none.", "caveats": ["By our own rule, a cell is partly crystallised if its cations' strongest Bragg peak is over half a perfect crystal's. Glassy ones have 0.15 to 0.4 of it, and some lie between.", "The hybrid's gaps of these glasses can miss those of real films by about 2 eV either way. Silica's is 9.9 eV against a measured 8.9 (Afanas'ev and Stesmans, 2000), and MgO's barriers on GaN are 2.3 eV for holes and 0.1 for electrons, against a measured 1.2 and 2.8 (Supardan and colleagues, 2019)."], "quench_ps": 13.8, "partly_crystallised": false, "density_g_cm3": 6.328, "optical_permittivity_zz": 4.125, "gap_ev": {"r2scan": 3.701, "hse06": 4.556, "dielectric_dependent_pbe0": 5.238, "dielectric_dependent_pbe0_with_vibrations": 5.072}, "cations": {"Al": {"anions_around": 4.31, "median_bond_angstrom": 1.837}, "Hf": {"anions_around": 6.421, "median_bond_angstrom": 2.143}}, "largest_force_left_ev_angstrom": 0.054, "structure_from_learned_potential": {"lattice_angstrom": [[11.244, 0.0, 0.0], [0.0, 11.244, 0.0], [0.0, 0.0, 11.244]], "sites_fractional": [["O", 0.0879, 0.5352, 0.6569], ["O", 0.2028, 0.8556, 0.6875], ["O", 0.461, 0.7694, 0.2399], ["O", 0.5119, 0.1562, 0.8711], ["Al", 0.733, 0.2657, 0.1567], ["O", 0.4415, 0.5127, 0.2053], ["Al", 0.1433, 0.3859, 0.61], ["O", 0.1081, 0.0618, 0.5943], ["Al", 0.5864, 0.2966, 0.9056], ["N", 0.0701, 0.5792, 0.3734], ["O", 0.5991, 0.5394, 0.7531], ["O", 0.8371, 0.1554, 0.4963], ["Hf", 0.3066, 0.8177, 0.8669], ["N", 0.5734, 0.0172, 0.3761], ["Al", 0.634, 0.8784, 0.7773], ["O", 0.9207, 0.0804, 0.0075], ["Al", 0.4593, 0.5455, 0.8504], ["Al", 0.9291, 0.5515, 0.6608], ["Al", 0.0396, 0.1394, 0.719], ["Al", 0.6933, 0.7183, 0.2885], ["Hf", 0.4362, 0.3598, 0.5503], ["O", 0.3256, 0.1187, 0.7375], ["Hf", 0.5837, 0.5022, 0.084], ["Al", 0.5959, 0.0786, 0.9826], ["O", 0.8831, 0.6383, 0.7854], ["Al", 0.248, 0.1103, 0.8675], ["Hf", 0.0094, 0.1985, 0.126], ["O", 0.1266, 0.7916, 0.9121], ["Al", 0.8855, 0.3172, 0.5104], ["O", 0.2345, 0.449, 0.0322], ["O", 0.6922, 0.016, 0.8731], ["Al", 0.9765, 0.7212, 0.8942], ["O", 0.8546, 0.6334, 0.5415], ["N", 0.0981, 0.8377, 0.4376], ["O", 0.6844, 0.7454, 0.7126], ["O", 0.9415, 0.3304, 0.8947], ["Hf", 0.9132, 0.7874, 0.438], ["Al", 0.3438, 0.3408, 0.0158], ["N", 0.515, 0.7774, 0.5118], ["N", 0.3083, 0.623, 0.8248], ["O", 0.9956, 0.5184, 0.1557], ["O", 0.2701, 0.6692, 0.2978], ["Hf", 0.6623, 0.6611, 0.5542], ["Al", 0.085, 0.9073, 0.5884], ["N", 0.7092, 0.8612, 0.1868], ["O", 0.8017, 0.3962, 0.3992], ["O", 0.1141, 0.3273, 0.1958], ["N", 0.014, 0.137, 0.2994], ["O", 0.1403, 0.2551, 0.6986], ["O", 0.726, 0.8039, 0.448], ["N", 0.6594, 0.9856, 0.6359], ["Al", 0.408, 0.3711, 0.2623], ["Hf", 0.561, 0.8021, 0.0765], ["N", 0.8796, 0.1273, 0.7425], ["O", 0.9216, 0.913, 0.5925], ["O", 0.7506, 0.1298, 0.2396], ["O", 0.6068, 0.4413, 0.5525], ["O", 0.862, 0.6979, 0.0082], ["N", 0.0457, 0.3334, 0.4837], ["Hf", 0.1538, 0.2612, 0.36], ["Hf", 0.5022, 0.0729, 0.7132], ["Al", 0.3076, 0.7628, 0.1666], ["Hf", 0.3652, 0.8432, 0.5965], ["N", 0.8476, 0.4009, 0.6561], ["Hf", 0.44, 0.6622, 0.378], ["O", 0.996, 0.8682, 0.1367], ["Al", 0.2502, 0.5856, 0.6665], ["O", 0.2529, 0.9037, 0.2083], ["O", 0.5367, 0.6341, 0.9565], ["N", 0.857, 0.6928, 0.2835], ["O", 0.2888, 0.236, 0.4973], ["N", 0.52, 0.0047, 0.103], ["N", 0.6139, 0.5936, 0.3826], ["N", 0.7333, 0.4845, 0.968], ["Hf", 0.1722, 0.5188, 0.2115], ["O", 0.6836, 0.2989, 0.7839], ["Al", 0.6406, 0.4226, 0.3765], ["Al", 0.6386, 0.0028, 0.2284], ["Al", 0.6841, 0.4215, 0.6869], ["Hf", 0.0705, 0.9542, 0.9835], ["N", 0.1367, 0.069, 0.1126], ["O", 0.8732, 0.3236, 0.126], ["Al", 0.2455, 0.1363, 0.6075], ["Hf", 0.7178, 0.6481, 0.8786], ["O", 0.5028, 0.2012, 0.592], ["Al", 0.6155, 0.9124, 0.4904], ["O", 0.2741, 0.9783, 0.9501], ["Al", 0.8645, 0.0953, 0.35], ["O", 0.6565, 0.8128, 0.9242], ["N", 0.3019, 0.4374, 0.6317], ["O", 0.3607, 0.0163, 0.5408], ["Al", 0.199, 0.5821, 0.9545], ["Hf", 0.9182, 0.526, 0.3141], ["O", 0.3967, 0.2672, 0.1469], ["Al", 0.8465, 0.2863, 0.7818], ["O", 0.2694, 0.4079, 0.3288], ["N", 0.4551, 0.889, 0.7586], ["Hf", 0.3226, 0.078, 0.1246], ["O", 0.6556, 0.3894, 0.2135], ["O", 0.2088, 0.6583, 0.0942], ["Hf", 0.0854, 0.9589, 0.2655], ["O", 0.3826, 0.7926, 0.0246], ["Al", 0.8565, 0.7875, 0.1435], ["O", 0.926, 0.887, 0.877], ["O", 0.1, 0.0715, 0.8432], ["O", 0.2829, 0.2048, 0.9781], ["Al", 0.8175, 0.0405, 0.6142], ["N", 0.2971, 0.6778, 0.5333], ["Al", 0.8501, 0.0265, 0.8778], ["Al", 0.1749, 0.6918, 0.4241], ["O", 0.6493, 0.6529, 0.1466], ["O", 0.0464, 0.5739, 0.9229], ["O", 0.6596, 0.2194, 0.0253], ["Hf", 0.4433, 0.1316, 0.4131], ["O", 0.8994, 0.9428, 0.3464], ["N", 0.5007, 0.3162, 0.3815], ["N", 0.474, 0.4063, 0.9405], ["O", 0.2996, 0.1211, 0.3013], ["Hf", 0.9104, 0.4667, 0.0005]]}, "structure_after_r2scan": {"lattice_angstrom": [[10.812, -0.176, -0.132], [-0.176, 10.957, -0.344], [-0.132, -0.344, 11.684]], "sites_fractional": [["O", 0.0731, 0.5432, 0.6665], ["O", 0.2014, 0.8125, 0.6914], ["O", 0.4659, 0.7588, 0.2355], ["O", 0.4757, 0.1353, 0.8916], ["Al", 0.7494, 0.2637, 0.1508], ["O", 0.4023, 0.4707, 0.183], ["Al", 0.1309, 0.3864, 0.6423], ["O", 0.1244, 0.0391, 0.6038], ["Al", 0.6163, 0.3293, 0.9173], ["N", 0.0813, 0.5122, 0.3551], ["O", 0.5765, 0.4991, 0.7747], ["O", 0.8357, 0.1501, 0.4931], ["Hf", 0.3125, 0.8234, 0.8684], ["N", 0.5797, 0.0246, 0.3729], ["Al", 0.6198, 0.8762, 0.7718], ["O", 0.9423, 0.0979, 0.9914], ["Al", 0.4347, 0.5212, 0.8556], ["Al", 0.9073, 0.5498, 0.6596], ["Al", 0.051, 0.1187, 0.727], ["Al", 0.6939, 0.7182, 0.2843], ["Hf", 0.3978, 0.4157, 0.5284], ["O", 0.3385, 0.1451, 0.7361], ["Hf", 0.5628, 0.4964, 0.0906], ["Al", 0.5896, 0.0812, 0.9818], ["O", 0.8604, 0.6336, 0.7854], ["Al", 0.2838, 0.1221, 0.8741], ["Hf", 0.0593, 0.2198, 0.1049], ["O", 0.126, 0.7912, 0.9146], ["Al", 0.8699, 0.3181, 0.5132], ["O", 0.2248, 0.4626, 0.018], ["O", 0.6827, 0.0211, 0.8642], ["Al", 0.9623, 0.7236, 0.8912], ["O", 0.8496, 0.6382, 0.544], ["N", 0.1002, 0.794, 0.4649], ["O", 0.6515, 0.727, 0.7094], ["O", 0.9301, 0.3372, 0.8824], ["Hf", 0.9144, 0.7899, 0.4327], ["Al", 0.3266, 0.3395, 0.0226], ["N", 0.5055, 0.787, 0.5038], ["N", 0.3041, 0.6297, 0.8344], ["O", 0.0133, 0.5253, 0.1364], ["O", 0.2599, 0.6737, 0.3014], ["Hf", 0.6612, 0.6615, 0.545], ["Al", 0.0848, 0.8819, 0.6019], ["N", 0.7203, 0.8595, 0.1914], ["O", 0.8037, 0.3939, 0.3931], ["O", 0.1839, 0.3318, 0.1963], ["N", 0.0276, 0.1684, 0.2901], ["O", 0.1372, 0.2478, 0.7055], ["O", 0.7226, 0.8099, 0.4351], ["N", 0.6544, 0.9888, 0.6317], ["Al", 0.3904, 0.3242, 0.2613], ["Hf", 0.5677, 0.7995, 0.0734], ["N", 0.884, 0.12, 0.7408], ["O", 0.9183, 0.9057, 0.5919], ["O", 0.763, 0.1363, 0.2383], ["O", 0.5825, 0.489, 0.5603], ["O", 0.8543, 0.6889, 0.0058], ["N", 0.0359, 0.3326, 0.5152], ["Hf", 0.1416, 0.3083, 0.3823], ["Hf", 0.5224, 0.1122, 0.7203], ["Al", 0.3125, 0.7728, 0.1746], ["Hf", 0.3631, 0.8511, 0.5987], ["N", 0.8129, 0.3928, 0.6513], ["Hf", 0.4356, 0.6655, 0.3783], ["O", 0.9998, 0.8736, 0.1319], ["Al", 0.2409, 0.6006, 0.6785], ["O", 0.2695, 0.916, 0.2369], ["O", 0.5221, 0.6242, 0.9651], ["N", 0.868, 0.6818, 0.2792], ["O", 0.2828, 0.2446, 0.5006], ["N", 0.539, 0.0029, 0.1057], ["N", 0.6091, 0.5927, 0.3676], ["N", 0.7167, 0.4671, 0.9672], ["Hf", 0.1963, 0.5212, 0.1937], ["O", 0.6647, 0.2655, 0.7816], ["Al", 0.6427, 0.4241, 0.3555], ["Al", 0.6506, 0.006, 0.2324], ["Al", 0.6334, 0.386, 0.668], ["Hf", 0.0787, 0.962, 0.9779], ["N", 0.1508, 0.0652, 0.1196], ["O", 0.8968, 0.3316, 0.132], ["Al", 0.2496, 0.1483, 0.6116], ["Hf", 0.6904, 0.6322, 0.8691], ["O", 0.5226, 0.2592, 0.6062], ["Al", 0.6103, 0.9207, 0.483], ["O", 0.2925, 0.993, 0.9617], ["Al", 0.8806, 0.1088, 0.3476], ["O", 0.6445, 0.8092, 0.9155], ["N", 0.2944, 0.4403, 0.6635], ["O", 0.3803, 0.0305, 0.5535], ["Al", 0.1915, 0.6008, 0.9541], ["Hf", 0.9176, 0.5022, 0.2794], ["O", 0.4005, 0.2392, 0.1222], ["Al", 0.8373, 0.2817, 0.7679], ["O", 0.306, 0.4249, 0.3718], ["N", 0.4465, 0.8932, 0.7551], ["Hf", 0.3511, 0.0575, 0.1389], ["O", 0.6689, 0.3946, 0.2023], ["O", 0.209, 0.6724, 0.0962], ["Hf", 0.0921, 0.9786, 0.2564], ["O", 0.3811, 0.8089, 0.0344], ["Al", 0.8629, 0.7786, 0.1432], ["O", 0.9181, 0.8857, 0.8781], ["O", 0.1285, 0.0434, 0.8311], ["O", 0.2143, 0.2297, 0.9685], ["Al", 0.8188, 0.0373, 0.6085], ["N", 0.3088, 0.6409, 0.5318], ["Al", 0.8495, 0.0315, 0.8725], ["Al", 0.171, 0.6474, 0.4301], ["O", 0.6506, 0.6483, 0.1433], ["O", 0.0365, 0.5787, 0.9122], ["O", 0.6726, 0.2206, 0.0191], ["Hf", 0.4625, 0.1502, 0.4294], ["O", 0.9279, 0.9542, 0.3523], ["N", 0.5162, 0.3162, 0.3749], ["N", 0.4625, 0.3909, 0.9468], ["O", 0.3348, 0.153, 0.3001], ["Hf", 0.9073, 0.4744, 0.9916]]}, "run_times": ["r²SCAN and HSE06 on the channel's crystal in our DFT code (4 atoms): 11 s on 16 vCPUs (Intel Xeon).", "melt, quench and vibrations of the glass with PET-MAD, 6 runs (119 atoms): 1,977 to 2,906 s each on 4 vCPUs (AMD EPYC).", "r²SCAN relaxation of the glass in our DFT code, 6 runs (119 atoms): 274 to 944 s each on 16 vCPUs (Intel Xeon).", "levels of the glass in our DFT code, once with HSE06 and twice with dielectric-dependent PBE0, 6 runs (119 atoms): 588 to 888 s each on 16 vCPUs (Intel Xeon).", "melt and quench of the insulator on the channel with PET-MAD, 10 runs (300 atoms): 1,550 to 3,020 s each on 16 vCPUs (AMD EPYC).", "r²SCAN relaxation of the stack in our DFT code, 10 runs (390 atoms): 512 to 1,685 s each on 16 vCPUs (Intel Xeon)."]}